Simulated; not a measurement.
{"formula": "LaPtZnGa2", "space_group": "Imm2", "property": "electric field gradients and quadrupole couplings", "method": {"name": "r²SCAN", "program": "dft", "known_error": "These runs use's own PAW data, which differ from the ground state's."}, "notes": ["The gradients are for atoms at rest. Vzz is the tensor's principal value of largest size. A coupling is the size of eQVzz/h, for the isotope's tabulated quadrupole moment Q (Stone, IAEA, INDC(NDS)-0833, 2021). A site's number counts its element's sites in the structure's order.", "Spin–orbit coupling is left out, which can move the gradients at and beside Pt. In our tests it moved some heavy elements' by next to nothing, and Bi's in Bi₂Se₃ by over half.", "We haven't compared a gradient at Pt with measurement, so the known error doesn't cover it."], "caution": "Some of these results are doubtful; see the notes after them.", "values": {"sites": {"La": {"Vzz_1e21_V_per_m2": 10.3, "asymmetry": 0.17, "isotope": "139La", "quadrupole_coupling_size_MHz": 51.4, "highest_NQR_line_MHz": 11.0}, "Pt": {"Vzz_1e21_V_per_m2": 9.37, "asymmetry": 0.22, "Vzz_axis": "along b"}, "Zn": {"Vzz_1e21_V_per_m2": 3.38, "asymmetry": 0.24, "isotope": "67Zn", "quadrupole_coupling_size_MHz": 9.97, "highest_NQR_line_MHz": 2.96}, "Ga1": {"Vzz_1e21_V_per_m2": -1.32, "asymmetry": 0.71, "isotope": "69Ga", "quadrupole_coupling_size_MHz": 5.44, "highest_NQR_line_MHz": 2.94}, "Ga2": {"Vzz_1e21_V_per_m2": 5.48, "asymmetry": 0.19, "isotope": "69Ga", "quadrupole_coupling_size_MHz": 22.7, "highest_NQR_line_MHz": 11.4}}}, "structure": {"cell": {"a": 4.316, "b": 4.295, "c": 10.668}, "sites": [["La", "2a", 0, 0, 0], ["Pt", "2a", 0, 0, 0.3759], ["Zn", "2b", 0, 0.5, 0.2444], ["Ga", "2a", 0, 0, 0.608], ["Ga", "2b", 0, 0.5, 0.7503]], "relaxed_in": "r²SCAN", "starting_structure": "a calculated one from the Alexandria database"}, "ground_state": {"method": "r²SCAN", "program": "dft", "energy_above_hull_meV_per_atom": 25, "magnetic_order": "none"}, "notes_on_the_results": {"notes": ["By Löwdin's projections in the DFT code, Pt's d orbitals hold 9.08 electrons, and dxy + dx²−y² − (dxz + dyz)/2 − dz² is −0.07, with z along the axis of Vzz. These counts move charge from anions to cations, so they compare only between sites with like neighbours, and to about 0.03 electron. A positive imbalance makes Vzz more positive, but uneven p orbitals, which aren't counted, often outweigh it.", "The gradient at Pt is what is left of large parts that cancel.", "At La, Zn, Ga1 and Ga2, a coarser mesh of k-points may change the gradient by up to a quarter, or by 0.04 × 10²¹ V/m² where it is small."]}, "run_times": {"this_property": ["r²SCAN single point with electric field gradients (5 atoms, 4,000 k-points): 2.4 min on 4 vCPUs (Intel Xeon).", "r²SCAN single point with electric field gradients on a coarser k-mesh as a check (5 atoms, 1,944 k-points): 72 s on 4 vCPUs (Intel Xeon).", "r²SCAN single point (5 atoms, 864 k-points): 34 s on 4 vCPUs (AMD EPYC).", "Together these used 17 vCPU-minutes."]}}